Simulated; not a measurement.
{"material": "amorphous Ge₀.₉Ta₀.₁O₂.₀₅ on 4H-SiC", "family": "amorphous insulators on GaN and silicon carbide", "design": {"channel": "4H-SiC", "host": "Ge", "guest": "Ta", "share": 0.1, "nitrogen": 0}, "what": "one cell of amorphous Ge₀.₉Ta₀.₁O₂.₀₅", "formula": "Ta4Ge33O76", "method": "Quenched from the melt with the learned potential PET-MAD, which also gave the vibrations, and relaxed with its cell in r²SCAN (our DFT code). The gap with vibrations is from one snapshot, so its difference from the gap at rest is noisy. A gap is at Γ. It passes over one filled level for every 20 anions, and up to as many empty ones that are spread over fewer than ten atoms. The optical permittivity is from r²SCAN in VASP.", "check_against_measurements": {"summary": "Barriers for holes were compared with 18 photoemission values from three groups, mostly of simple oxides on GaN. A change of insulator within one group's values was 0.63 eV off, against 1.03 eV for predicting no change, but among the metal oxides alone it was hardly better than predicting no change. Barriers for electrons failed the same check (1.6 eV off, no better than no change), and oxynitrides, the interface's own dipole and the other properties are unchecked.", "properties": {"barrier for holes": {"bar": "missed, with an error in a change of 0.63 eV, where 0.5 was allowed and predicting no change gives 1.03", "least_change_taken_as_resolved": "0.65 eV"}}, "failed": {"barrier for electrons": "an error in a change of 1.63 eV, against a bar of 0.50 and 1.60 for predicting no change"}}, "known_limit": "Against 12 measured cases on GaN and SiC, ten of this method's conduction edges were within about 0.8 eV, as often high as low. MgO's was about 3 eV too low, and that of an oxide of Al and Ti 1.5 eV too high. So a change in the barrier for electrons between insulators was no better than predicting none.", "caveats": ["By our own rule, a cell is partly crystallised if its cations' strongest Bragg peak is over half a perfect crystal's. Glassy ones have 0.15 to 0.4 of it, and some lie between.", "The hybrid's gaps of these glasses can miss those of real films by about 2 eV either way. Silica's is 9.9 eV against a measured 8.9 (Afanas'ev and Stesmans, 2000), and MgO's barriers on GaN are 2.3 eV for holes and 0.1 for electrons, against a measured 1.2 and 2.8 (Supardan and colleagues, 2019)."], "quench_ps": 14.4, "partly_crystallised": false, "density_g_cm3": 4.018, "optical_permittivity_zz": 2.714, "gap_ev": {"r2scan": 3.737, "hse06": 4.907, "dielectric_dependent_pbe0": 6.903, "dielectric_dependent_pbe0_with_vibrations": 6.695}, "cations": {"Ge": {"anions_around": 4.061, "median_bond_angstrom": 1.749}, "Ta": {"anions_around": 5.5, "median_bond_angstrom": 1.919}}, "largest_force_left_ev_angstrom": 0.039, "structure_from_learned_potential": {"lattice_angstrom": [[12.14, 0.0, 0.0], [0.0, 12.14, 0.0], [0.0, 0.0, 12.14]], "sites_fractional": [["O", 0.164, 0.2013, 0.8547], ["O", 0.661, 0.5942, 0.4951], ["O", 0.1856, 0.7569, 0.6777], ["Ge", 0.1601, 0.3076, 0.5603], ["O", 0.0648, 0.2512, 0.6495], ["Ta", 0.1264, 0.2163, 0.2065], ["Ge", 0.4559, 0.7235, 0.0219], ["O", 0.6291, 0.8123, 0.3335], ["O", 0.4359, 0.1623, 0.8411], ["O", 0.1564, 0.1199, 0.0838], ["O", 0.0407, 0.5327, 0.3076], ["O", 0.7203, 0.7229, 0.011], ["O", 0.6508, 0.0768, 0.4358], ["O", 0.0584, 0.6738, 0.4794], ["O", 0.0148, 0.4041, 0.869], ["Ge", 0.6321, 0.5532, 0.3603], ["Ge", 0.0602, 0.1611, 0.7642], ["Ta", 0.6997, 0.6567, 0.866], ["O", 0.275, 0.362, 0.6277], ["Ge", 0.0818, 0.4205, 0.9932], ["O", 0.2812, 0.8182, 0.4799], ["Ge", 0.821, 0.3471, 0.5619], ["Ge", 0.236, 0.1392, 0.9646], ["Ge", 0.3068, 0.1582, 0.3903], ["O", 0.8582, 0.4188, 0.2311], ["O", 0.6716, 0.588, 0.7251], ["O", 0.4057, 0.8305, 0.2902], ["O", 0.3464, 0.6323, 0.032], ["Ge", 0.3664, 0.9068, 0.4054], ["O", 0.1306, 0.8424, 0.963], ["O", 0.6479, 0.0483, 0.8473], ["O", 0.1115, 0.4269, 0.4904], ["Ge", 0.5169, 0.7436, 0.2715], ["O", 0.2681, 0.2309, 0.2706], ["O", 0.4883, 0.4952, 0.6201], ["O", 0.6633, 0.3645, 0.1184], ["Ta", 0.0941, 0.8405, 0.1135], ["O", 0.8721, 0.3808, 0.692], ["Ge", 0.1098, 0.5628, 0.1852], ["O", 0.803, 0.3531, 0.9296], ["O", 0.7338, 0.6174, 0.2788], ["Ge", 0.318, 0.4907, 0.0494], ["O", 0.5856, 0.2899, 0.9226], ["O", 0.973, 0.8863, 0.5705], ["O", 0.845, 0.7599, 0.4259], ["Ge", 0.6317, 0.5151, 0.6104], ["Ge", 0.7737, 0.1395, 0.4005], ["Ge", 0.5226, 0.0701, 0.7787], ["Ge", 0.2988, 0.7316, 0.5906], ["O", 0.271, 0.5913, 0.5493], ["O", 0.0803, 0.318, 0.0946], ["O", 0.5184, 0.7156, 0.8844], ["Ge", 0.2767, 0.8849, 0.9759], ["O", 0.2177, 0.447, 0.9537], ["Ge", 0.4407, 0.2906, 0.9286], ["Ge", 0.9647, 0.923, 0.7083], ["O", 0.3057, 0.7945, 0.8574], ["O", 0.0712, 0.0971, 0.2895], ["O", 0.981, 0.8018, 0.782], ["O", 0.6505, 0.5259, 0.9413], ["O", 0.5439, 0.7113, 0.134], ["O", 0.4727, 0.9348, 0.7612], ["O", 0.1164, 0.7062, 0.1874], ["O", 0.9311, 0.1924, 0.8206], ["Ge", 0.8108, 0.8202, 0.0582], ["Ge", 0.9782, 0.9901, 0.2944], ["O", 0.0287, 0.5321, 0.0694], ["O", 0.8163, 0.8293, 0.201], ["O", 0.8543, 0.6299, 0.8602], ["O", 0.4134, 0.8598, 0.0273], ["O", 0.2893, 0.0185, 0.3599], ["Ta", 0.3622, 0.4628, 0.7001], ["O", 0.5027, 0.6124, 0.3323], ["Ge", 0.9802, 0.7937, 0.4625], ["O", 0.2394, 0.4967, 0.1754], ["Ge", 0.4331, 0.8024, 0.7925], ["O", 0.0387, 0.3006, 0.3131], ["O", 0.0931, 0.6392, 0.8883], ["O", 0.839, 0.9826, 0.7428], ["O", 0.7545, 0.218, 0.2817], ["O", 0.5494, 0.1186, 0.6435], ["O", 0.7038, 0.8075, 0.8062], ["O", 0.4242, 0.7368, 0.6621], ["Ge", 0.7428, 0.9416, 0.8425], ["O", 0.9869, 0.9478, 0.1554], ["O", 0.6823, 0.383, 0.5825], ["Ge", 0.1236, 0.5629, 0.5425], ["O", 0.086, 0.5529, 0.6808], ["Ge", 0.672, 0.3887, 0.9776], ["O", 0.6408, 0.4121, 0.3397], ["O", 0.0373, 0.8719, 0.3548], ["O", 0.8288, 0.2102, 0.5148], ["O", 0.2301, 0.9029, 0.1278], ["O", 0.4362, 0.4149, 0.0266], ["Ge", 0.9593, 0.4162, 0.3346], ["Ge", 0.9691, 0.711, 0.8909], ["Ge", 0.7311, 0.3545, 0.2414], ["Ge", 0.1647, 0.6431, 0.7657], ["O", 0.4693, 0.9523, 0.495], ["Ge", 0.7599, 0.7558, 0.3113], ["O", 0.4097, 0.3784, 0.8113], ["O", 0.857, 0.0272, 0.3614], ["O", 0.7985, 0.9395, 0.9787], ["O", 0.3332, 0.2342, 0.0105], ["O", 0.2811, 0.0139, 0.9154], ["O", 0.9469, 0.7676, 0.0247], ["O", 0.2938, 0.5774, 0.7783], ["Ge", 0.8974, 0.3329, 0.8257], ["O", 0.8852, 0.4293, 0.4604], ["O", 0.0679, 0.0216, 0.7303], ["Ge", 0.5274, 0.0842, 0.5073], ["O", 0.4398, 0.1813, 0.4408], ["O", 0.2061, 0.1956, 0.486]]}, "structure_after_r2scan": {"lattice_angstrom": [[12.332, 0.209, 0.106], [0.209, 12.113, 0.026], [0.106, 0.026, 12.003]], "sites_fractional": [["O", 0.1675, 0.1969, 0.8468], ["O", 0.6699, 0.5943, 0.5045], ["O", 0.1853, 0.7605, 0.6823], ["Ge", 0.1665, 0.3107, 0.5598], ["O", 0.0705, 0.2481, 0.6436], ["Ta", 0.1283, 0.2158, 0.2046], ["Ge", 0.4482, 0.7159, 0.0237], ["O", 0.6306, 0.8104, 0.322], ["O", 0.4383, 0.1628, 0.8474], ["O", 0.157, 0.1187, 0.0799], ["O", 0.0263, 0.5373, 0.3066], ["O", 0.7185, 0.7265, 0.0189], ["O", 0.6569, 0.0715, 0.4445], ["O", 0.0642, 0.6784, 0.4746], ["O", 0.01, 0.4048, 0.8694], ["Ge", 0.6459, 0.5522, 0.3687], ["Ge", 0.0637, 0.1584, 0.7605], ["Ta", 0.6975, 0.6583, 0.8732], ["O", 0.2753, 0.365, 0.6309], ["Ge", 0.0781, 0.4213, 0.992], ["O", 0.2815, 0.8289, 0.4873], ["Ge", 0.8215, 0.3472, 0.564], ["Ge", 0.2384, 0.1404, 0.961], ["Ge", 0.314, 0.1585, 0.3818], ["O", 0.8622, 0.4052, 0.2281], ["O", 0.6668, 0.589, 0.7335], ["O", 0.4072, 0.8202, 0.2941], ["O", 0.3381, 0.6301, 0.0265], ["Ge", 0.3695, 0.9059, 0.4051], ["O", 0.1307, 0.8499, 0.958], ["O", 0.6472, 0.0512, 0.8367], ["O", 0.1181, 0.4316, 0.4893], ["Ge", 0.5212, 0.7359, 0.2711], ["O", 0.2699, 0.2281, 0.2614], ["O", 0.4899, 0.498, 0.6215], ["O", 0.6633, 0.3649, 0.1235], ["Ta", 0.0867, 0.8443, 0.1085], ["O", 0.8774, 0.3807, 0.6912], ["Ge", 0.0985, 0.5647, 0.184], ["O", 0.7979, 0.3483, 0.9277], ["O", 0.7459, 0.6148, 0.2854], ["Ge", 0.3083, 0.4901, 0.0491], ["O", 0.5826, 0.2926, 0.9278], ["O", 0.977, 0.8919, 0.5649], ["O", 0.8466, 0.7658, 0.4273], ["Ge", 0.631, 0.5157, 0.6185], ["Ge", 0.7734, 0.1373, 0.4048], ["Ge", 0.52, 0.0697, 0.7761], ["Ge", 0.2983, 0.7348, 0.5936], ["O", 0.2728, 0.5957, 0.5478], ["O", 0.0776, 0.3173, 0.0929], ["O", 0.5188, 0.7151, 0.8867], ["Ge", 0.2744, 0.8849, 0.9793], ["O", 0.2118, 0.4482, 0.952], ["Ge", 0.4392, 0.2916, 0.9327], ["Ge", 0.9663, 0.9223, 0.7058], ["O", 0.3093, 0.7976, 0.858], ["O", 0.0683, 0.0995, 0.2879], ["O", 0.9761, 0.7947, 0.7728], ["O", 0.6501, 0.5282, 0.951], ["O", 0.5353, 0.6908, 0.1335], ["O", 0.4782, 0.933, 0.7598], ["O", 0.1042, 0.7074, 0.1816], ["O", 0.9368, 0.1921, 0.8209], ["Ge", 0.8082, 0.8238, 0.058], ["Ge", 0.9777, 0.9941, 0.2908], ["O", 0.0198, 0.5321, 0.0691], ["O", 0.8227, 0.8281, 0.2016], ["O", 0.851, 0.6273, 0.8629], ["O", 0.4059, 0.8527, 0.037], ["O", 0.2951, 0.019, 0.3551], ["Ta", 0.3632, 0.4634, 0.6996], ["O", 0.5161, 0.6091, 0.3422], ["Ge", 0.9808, 0.7968, 0.4576], ["O", 0.2284, 0.4981, 0.176], ["Ge", 0.4348, 0.8032, 0.7923], ["O", 0.049, 0.3059, 0.3169], ["O", 0.0895, 0.6403, 0.8907], ["O", 0.8406, 0.9824, 0.7423], ["O", 0.753, 0.2104, 0.2814], ["O", 0.531, 0.1222, 0.639], ["O", 0.7049, 0.8081, 0.8093], ["O", 0.4233, 0.737, 0.6615], ["Ge", 0.7419, 0.9427, 0.84], ["O", 0.9802, 0.9568, 0.1492], ["O", 0.6845, 0.3822, 0.5938], ["Ge", 0.1286, 0.5672, 0.5407], ["O", 0.0879, 0.5583, 0.6803], ["Ge", 0.6694, 0.3879, 0.9806], ["O", 0.6554, 0.4104, 0.3504], ["O", 0.0367, 0.8716, 0.3457], ["O", 0.8286, 0.2104, 0.5155], ["O", 0.2203, 0.9, 0.1304], ["O", 0.4277, 0.4131, 0.0319], ["Ge", 0.9576, 0.4156, 0.334], ["Ge", 0.9626, 0.7076, 0.8865], ["Ge", 0.7355, 0.3489, 0.243], ["Ge", 0.1631, 0.6442, 0.7672], ["O", 0.4747, 0.9493, 0.4883], ["Ge", 0.764, 0.7554, 0.312], ["O", 0.4104, 0.38, 0.8132], ["O", 0.8598, 0.0255, 0.3662], ["O", 0.7889, 0.9441, 0.9797], ["O", 0.3264, 0.2384, 0.0084], ["O", 0.2905, 0.0135, 0.9186], ["O", 0.9435, 0.7745, 0.0172], ["O", 0.2918, 0.5778, 0.7792], ["Ge", 0.8979, 0.3324, 0.8268], ["O", 0.8851, 0.4288, 0.4619], ["O", 0.0676, 0.0171, 0.7301], ["Ge", 0.5271, 0.0812, 0.5016], ["O", 0.4472, 0.1775, 0.4233], ["O", 0.2205, 0.2003, 0.4847]]}, "run_times": ["r²SCAN and HSE06 on the channel's crystal in our DFT code (8 atoms): 8 s on 16 vCPUs (Intel Xeon).", "melt, quench and vibrations of the glass with PET-MAD, 6 runs (113 atoms): 2,566 to 3,112 s each on 4 vCPUs (AMD EPYC).", "r²SCAN relaxation of the glass in our DFT code, 6 runs (113 atoms): 136 to 574 s each on 16 vCPUs (AMD EPYC, Intel Xeon).", "levels of the glass in our DFT code, once with HSE06 and twice with dielectric-dependent PBE0, 6 runs (113 atoms): 417 to 1,131 s each on 16 vCPUs (AMD EPYC, Intel Xeon).", "melt and quench of the insulator on the channel with PET-MAD, 10 runs (290 atoms): 890 to 2,941 s each on 16 vCPUs (AMD EPYC, Intel Xeon).", "r²SCAN relaxation of the stack in our DFT code, 10 runs (386 atoms): 218 to 754 s each on 16 vCPUs (AMD EPYC, Intel Xeon)."]}